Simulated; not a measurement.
{"formula": "Zr3Co2IrGa3", "space_group": "P-62m", "property": "magnetic ordering temperature, exchange couplings and magnons", "method": {"name": "r²SCAN linear response, with a classical Monte Carlo", "program": "The DFT code and UppASD 6.0.2"}, "notes": ["The spins are turned slightly, with all the electrons free to relax, and the energy is mapped on E = −Σ J e·e over pairs of unit vectors, so a positive J favours parallel spins.", "The Curie–Weiss temperature is much rougher than an ordering temperature, and can have the wrong sign where couplings compete.", "A coupling's neighbours are the number of such pairs that an atom of its first site has, on average.", "The values leave out spin–orbit coupling.", "The remaining notes are on the crystal's structure and ground state.", "r²SCAN puts the magnetic metals Cr, Fe and Co too low in energy beside many of their compounds, so one that has been made can seem unstable, most of all where that element is among its competing phases.", "r²SCAN can give a metal moments that are too large, or that the real one lacks, and can choose the wrong order."], "caution": "Some of these results are doubtful; see the notes after them.", "structure": {"cell": {"a": 7.037, "c": 3.387}, "sites": [["Zr", "3f", 0.4016, 0, 0], ["Co", "2d", "1/3", "2/3", 0.5], ["Ir", "1a", 0, 0, 0], ["Ga", "3g", 0.7253, 0, 0.5]], "relaxed_in": "r²SCAN", "starting_structure": "a calculated one from the Open Quantum Materials Database"}, "values": {"neel_temperature_K": 329, "mean_field_temperature_K": 450, "curie_weiss_temperature_K": 161, "model_keeps_the_order": true, "magnon_bandwidth_meV": 305, "fastest_magnon_speed_km_per_s": 77, "slowest_magnon_speed_km_per_s": 44, "mean_spins_by_hirshfeld_partitioning_μB": {"Co": 0.98}, "chief_couplings": [{"pair": "Co–Co", "distance_Å": 3.39, "neighbours": 2, "spins": "parallel", "J_meV": 24.7}, {"pair": "Co–Co", "distance_Å": 4.06, "neighbours": 3, "spins": "opposed", "J_meV": -9.1}, {"pair": "Co–Co", "distance_Å": 5.29, "neighbours": 6, "spins": "opposed", "J_meV": -1.9}, {"pair": "Co–Co", "distance_Å": 6.77, "neighbours": 2, "spins": "parallel", "J_meV": 10.5}, {"pair": "Co–Co", "distance_Å": 7.04, "neighbours": 6, "spins": "parallel", "J_meV": 0.47}, {"pair": "Co–Co", "distance_Å": 7.81, "neighbours": 12, "spins": "parallel", "J_meV": 0.23}]}, "ground_state": {"method": "r²SCAN", "program": "dft", "energy_above_hull_meV_per_atom": 33, "magnetic_order": "antiferromagnetic"}, "notes_on_the_results": {"notes": ["In this calculation it is a metal. The spins of Co are given the atoms' own moments, by Hirshfeld's partitioning, since the DFT code's figure for the moment that turns with each is much smaller, or of the other sign. The magnons depend on that choice, and are rough.", "All of one atom's couplings add up to: Co +116 meV. In such a sum each counts as positive where it favours this order. The model fades them out between 12 and 24 Å, and each sum is of the faded ones, though the chief couplings are given whole. In the model, parallel spins lie 37 meV per spin above this order, with the structure held.", "In the model this order is stable against every small turn, so no spiral, canting or other order lies lower.", "Moments this small change their size as they turn, which the model leaves out, so the temperatures may be wrong by a factor of two or more.", "The magnons are from linear spin-wave theory without anisotropy. The higher magnons would be broadened by the electrons' spin flips. The model holds these small moments at a fixed size, so its magnons may be far off.", "The response is on a k-mesh of 735 points, with a smearing of 0.1 eV.", "A metal's distant couplings converge slowly. In our test on 142 metals of up to 16 atoms, by the force theorem, a k-mesh 1.5 times as fine, with the couplings faded out by 36 Å, changed the mean-field temperature by a median 1%. It changed those stiffnesses and magnon speeds that we would give as values by a median 3%, and one in ten by over 14%, and it reversed the order's stability against small turns in 9 of the metals."]}, "run_times": {"this_property": ["r²SCAN single point (9 atoms, 128 k-points, spin-polarised, light settings): 14 s on 4 vCPUs (AMD EPYC).", "r²SCAN single point with exchange couplings (9 atoms, 735 k-points, spin-polarised): 11 min on 8 vCPUs (Intel Xeon).", "UppASD, classical Heisenberg Monte Carlo temperature scan with the model's ground state and spin waves (2 spins and 788 couplings per cell, supercells of some thousands of spins): 10 min on 2 vCPUs (AMD EPYC).", "Together these used 1.8 vCPU-hours."]}}